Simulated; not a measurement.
{"formula": "BaRh4Sb12", "space_group": "Im-3", "property": "optical response and colour of a metal", "method": {"name": "r²SCAN+rVV10", "program": "dft", "known_error": "In our tests on 21 metals, its reflectance near 633 nm missed the measured one by 4 percentage points in the median, but by 19 to 28 in copper, TiN and AuAl₂, and in an earlier test by 38 in VN."}, "notes": ["The spectrum is that of independent particles, without local fields or spin–orbit coupling. The free electrons' damping isn't calculated, but taken as 0.1 eV. The transitions between bands are smeared by 0.1 eV, and their lifetimes, which would smooth peaks and dips, are left out.", "A reflectance is a flat surface's at normal incidence, and the colour is that of its mirror reflection in daylight. They and ε are means over polarisations. The film is free-standing and has that mean ε, and the sunlight is AM1.5G. The sphere is far smaller than the wavelength, and a value for a range is a mean over photon energy.", "The lowest plasmon is taken as the first energy at which ε₁ rises through zero with an ε₂ under 2, or under 5 if that zero is sharp. The strongest peak of energy loss can lie far higher. Over 8 eV ε₁ often grazes zero, so the plasmon can be many eV wide, and another zero could have counted. Its energy hasn't been tested against measurement."], "structure": {"cell": {"a": 9.377}, "sites": [["Ba", "2a", 0, 0, 0], ["Rh", "8c", 0.25, 0.25, 0.25], ["Sb", "24g", 0, 0.1577, 0.3441]], "relaxed_in": "r²SCAN+rVV10", "starting_structure": "a calculated one from the Alexandria database"}, "values": {"unscreened_plasma_energy_of_free_electrons_eV": 2.02, "lowest_plasmon_eV": 14.79, "interband_onset_eV": null, "reflectance_percent": {"450 nm": 58, "550 nm": 54, "633 nm": 55, "650 nm": 55}, "permittivity_at_633_nm": {"ε1": 21, "ε2": 29}, "interband_ε2": {"0.5 eV": 32, "0.75 eV": 11, "1 eV": 13, "1.25 eV": 9.4, "1.5 eV": 10, "2 eV": 29, "3 eV": 23, "5 eV": 8.8}, "colour_CIELAB": {"L*": 79, "a*": 2, "b*": -3, "C*": 4}, "sunlight_absorbed_by_an_opaque_piece_percent": 50, "daylight_through_a_10_nm_film_percent": 15, "absorption_of_a_small_sphere_in_water_um2_per_um3": {"400 to 700 nm": 8.0, "700 to 1350 nm": 2.7}, "mean_interband_ε2_from_800_to_2500_nm": 13}, "ground_state": {"method": "r²SCAN+rVV10", "program": "dft", "energy_above_hull_meV_per_atom": 12, "magnetic_order": "none"}, "notes_on_the_results": {"notes": ["The mean ε₁ first rises through zero at 0.16 eV, but with an ε₂ of 203 that is too damped to count as a plasmon. The lowest zero that is sharp, or has little loss, is the plasmon at 14.79 eV.", "Up to 8 eV, the mean ε₂ of the transitions between bands has a local peak of 30 at 2.6 eV. It is already over 1 at 0.3 eV, the lowest energy that is looked at, so no onset is given. A clear window, in which it stays under 1 just above the plasmon, is looked for only where the plasmon lies under 5 eV.", "Between 0.5 and 5 eV, a small sphere of it in water absorbs with its most prominent peak at 0.75 eV, where its cross-section for each volume is 6.0 μm² per μm³ and ε is 0.27 + 12i. By 5 eV that cross-section has risen further, to 60. The sphere's plasmon needs ε₁ near −3.5 and a small ε₂."]}, "run_times": {"this_property": ["r²SCAN+rVV10 single point with independent-particle optics (17 atoms, 6×6×6 k-mesh, 273 bands, k·p interpolation between the k-points): 39 s on 16 vCPUs (AMD EPYC)."]}}